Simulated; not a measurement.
{"formula": "Ni7Ga", "space_group": "Fm-3m", "property": "orbital make-up of the electronic states", "method": {"name": "r²SCAN, with Löwdin's projections of the states", "program": "our DFT code", "known_error": "In our tests on 61 crystals, our DFT code and VASP agreed within 0.05 eV on a centre and 1 point on a share nine times in ten, but another choice of orbitals often changes a share by 10 to 60% of itself, and typically moves a centre by 0.1 eV, or by 0.3 for an early metal's d and 0.7 for a metal's p."}, "notes": ["Our DFT code projects the states on free atoms' orbitals, made orthogonal by Löwdin's method, and our own script averages over energy, so counts and shares are approximate.", "A shell's centre is the mean energy of the middle 80% of its filled states, over all its element's atoms, and its marks are the means around their 10% and 90% points. Its count includes its share of the bonds, so a formally empty shell has one too.", "Energies are from the Fermi level, and states are counted down to −12 eV, or −17 for Ga 4s and Ga 4p. A shell may have gaps between its marks, so its centre is a mean and needn't be a level. Weight in a distant band can pull a mark far out, and the centre too.", "Densities of states are of both spins, and are converged to about 5%, except beside narrow peaks and in dips. Those at the Fermi level are averaged over about 0.1 eV, so beside a steep edge they take in its tail.", "The rest of the states lies in shells that aren't named, such as most elements' outer s, or in no orbital, as between the atoms. Most metals' empty p shells aren't projected on, so their neighbours' counts and shares take in part of that weight.", "The remaining notes are on the crystal's structure and ground state.", "r²SCAN can give a metal moments that are too large, or that the real one lacks, and can choose the wrong order."], "structure": {"cell": {"a": 7.019}, "sites": [["Ni", "4a", 0, 0, 0], ["Ni", "24d", 0, 0.25, 0.25], ["Ga", "4b", 0.5, 0.5, 0.5]], "relaxed_in": "r²SCAN", "starting_structure": "a calculated one from the Alexandria database"}, "values": {"filled_shells": {"Ni 3d": {"electrons_per_atom": 8.8, "centre_eV": -2.2, "lower_mark_eV": -4.1, "upper_mark_eV": -0.7}, "Ga 4s": {"electrons_per_atom": 1.3, "centre_eV": -7.89, "lower_mark_eV": -9.8, "upper_mark_eV": -2.4}, "Ga 4p": {"electrons_per_atom": 2.7, "centre_eV": -4.59, "lower_mark_eV": -6.9, "upper_mark_eV": -1.8}}, "states_at_the_fermi_level_per_eV_per_atom": 1.05, "mean_states_per_eV_per_atom_in_ranges_from_the_fermi_level": {"−1.5 to 0 eV": 1.78, "−0.3 to 0 eV": 1.01, "0 to 0.3 eV": 0.89, "0 to 1.5 eV": 0.56}, "shares_at_the_fermi_level_percent": {"Ni 3d": 89, "Ga 4p": 2, "Ga 4s": 1, "the rest": 7}, "states_at_the_fermi_level_per_eV_per_atom_of_its_element": {"Ni 3d": 1.08, "Ga 4s": 0.12, "Ga 4p": 0.16}}, "ground_state": {"method": "r²SCAN", "program": "our DFT code", "energy_above_hull_meV_per_atom": 17, "magnetic_order": "ferromagnetic"}, "notes_on_the_results": {"notes": ["Within 1.5 eV of the Fermi level the density of states, per eV and atom and averaged over about 0.1 eV, is highest (3.00) at −1.05 eV. Within 1.5 eV of the Fermi level it is lowest (0.28) at +1.25 eV."]}, "run_times": {"this_property": ["Our DFT code, r²SCAN single point with density of states (8 atoms, 9×9×9 k-mesh, 16×16×16 k-mesh for the density of states, spin-polarised): 28 s on 16 vCPUs (AMD EPYC)."]}}